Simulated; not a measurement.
{"formula": "LaRh6P4", "space_group": "P-6m2", "property": "relaxed structure and formation energy", "method": {"name": "r²SCAN", "program": "dft", "known_error": "On compounds other than oxides and halides in our tests, it missed measured formation enthalpies by 0.06 eV per atom and volumes by 1.6% on average. Its competing phases and elements may have used any of our builds. Put on one zero, their energies agreed within 0.13 meV per atom in nine of ten, but about one magnetic run in fifty ended in another state."}, "notes": ["A learned potential took the relaxation's first steps, and DFT finished it. No distortion of lower symmetry was looked for, except any that an order of spins or orbitals brings, so the crystal may be unstable against one.", "The hull is built from a list of measured and predicted phases of these elements, in the same method. Most of those were relaxed by a learned potential and then loosely by DFT, which in a few left the potential's cell as it was.", "In our tests the cohesive energies of 22 transition metals missed by 0.4 eV per atom on average, and a compound carries its elements' errors in proportion.", "The states at the Fermi level are averaged over about 0.1 eV.", "A label such as Rh1 counts that element's sites, in the structure's order.", "The formation energy is relative to double hcp La, fcc Rh and black P (measured enthalpies usually start from red P or else from white P, which lies higher).", "Our list of phases has no other structure of this formula, so none was compared."], "values": {"formation_energy_eV_per_atom": -0.943, "energy_above_hull_meV_per_atom": 79, "cohesive_energy_eV_per_atom": 5.5, "band_gap_eV": 0.0, "states_at_fermi_level_per_eV_per_atom": 0.45, "unenhanced_sommerfeld_coefficient_mJ_per_K2_per_mol_of_atoms": 1.06, "density_g_per_cm3": 9.13, "volume_Å3_per_atom": 14.55, "magnetic_order": "none", "dimensions_of_bonding": 3, "is_polar": false, "nearest_neighbours_Å": {"Rh–P": 2.37, "La–P": 3.0}, "neighbours": {"La": "6 P at 3.00 Å, 12 Rh (6 at 3.07 and 6 at 3.51 Å) and 2 La at 3.79 Å [LaP₆ trigonal prism; 3 more P at 4.03 Å]", "Rh1": "5 P (1 at 2.40 and 4 at 2.52 Å), 6 Rh (2 at 2.82 and 4 at 2.84 Å) and 2 La at 3.51 Å", "Rh2": "4 P (2 at 2.37 and 2 at 2.50 Å), 6 Rh (2 at 2.81 and 4 at 2.84 Å) and 2 La at 3.07 Å [RhP₄ tetrahedron, angles 99 to 117°]", "P1": "9 Rh (3 at 2.40 and 6 at 2.50 Å)", "P2": "6 Rh (2 at 2.37 and 4 at 2.52 Å) and 2 La at 3.00 Å"}, "lowest_mixture_of_other_formulas": [{"formula": "Rh2P", "space_group": "Fm-3m", "share_of_atoms": 0.818, "formation_energy_eV_per_atom": -0.844, "structure_is_from": "the Materials Project"}, {"formula": "LaP", "space_group": "Fm-3m", "share_of_atoms": 0.182, "formation_energy_eV_per_atom": -1.823, "structure_is_from": "the Materials Project"}], "energy_above_that_mixture_meV_per_atom": 79}, "structure": {"cell": {"a": 6.98, "c": 3.793}, "sites": [["La", "1a", 0, 0, 0], ["Rh", "3j", 0.5318, 0.4682, 0], ["Rh", "3k", 0.1992, 0.8008, 0.5], ["P", "1c", "1/3", "2/3", 0], ["P", "3k", 0.8072, 0.1928, 0.5]], "relaxed_in": "r²SCAN", "before_relaxation": {"source": "a calculated one from the Alexandria database", "space_group": "P-6m2", "cell": {"a": 7.026, "c": 3.811}, "sites": [["La", "1a", 0, 0, 0], ["Rh", "3j", 0.5324, 0.4676, 0], ["Rh", "3k", 0.1988, 0.8012, 0.5], ["P", "1c", "1/3", "2/3", 0], ["P", "3k", 0.8072, 0.1928, 0.5]]}}, "notes_on_the_results": {"notes": ["Through its 6 P, La shares faces with 2 La, edges with 12 Rh, and corners with 12 Rh. Through its 5 P, Rh1 shares edges with 2 La and 8 Rh, and corners with 4 La and 12 Rh (Rh–P–Rh 120 to 139°). Through its 4 P, Rh2 shares edges with 2 La and 6 Rh, and corners with 14 Rh (Rh–P–Rh 99 to 142°).", "The relaxed crystal is itself among the listed phases, one built by analogy.", "No lower state came from starting with parallel spins."]}, "run_times": {"relaxation_and_ground_state": ["The learned potential PET-MAD, first guess at the structure, which DFT may not use (11 atoms): 11 s on 4 vCPUs (AMD EPYC).", "r²SCAN single point, 5 runs (11 atoms): from 11 s (225 k-points, light settings) to 22 s (637 k-points) on 4 vCPUs (AMD EPYC), summing to 84 s.", "r²SCAN relaxation (11 atoms, 270 k-points, 5 steps): 25 s on 4 vCPUs (AMD EPYC).", "r²SCAN single point with band energies (11 atoms, 396 k-points, bands at 144 k-points): 12 s on 16 vCPUs (AMD EPYC).", "Together these used 11 vCPU-minutes."]}}